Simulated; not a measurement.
{"formula": "Al2CS", "space_group": "I-42d", "property": "elastic stiffness", "method": {"name": "r²SCAN, from the stresses under strains of about 1% with the atoms relaxed, at 0 K", "program": "dft", "known_error": "In our tests of r²SCAN on semiconductors and insulators without moments, the bulk modulus was typically 6% from the measured one (167 crystals), and the shear modulus 4%, mostly too high (57)."}, "notes": ["The constants are the independent ones, in Voigt's notation, with x along a and y in the plane of a and b.", "The first three moduli are a polycrystal's, as Hill's means of Reuss's and Voigt's bounds, and they give the sound speeds and the Debye temperature. The hydrostatic bulk modulus is a single crystal's, in the limit of zero pressure. The minimum conductivity is Cahill's estimate of what vibrations alone would carry in the same solid fully disordered, at high temperature, and isn't the crystal's.", "An elastically stable crystal can still have unstable vibrations.", "The remaining notes are on the crystal's structure and ground state.", "The gap in r²SCAN is typically 20 to 30% too narrow, by our tests."], "structure": {"cell": {"a": 5.015, "c": 9.681}, "sites": [["Al", "8d", 0.1762, 0.25, 0.125], ["C", "4a", 0, 0, 0], ["S", "4b", 0, 0, 0.5]], "relaxed_in": "r²SCAN", "starting_structure": "a calculated one from the Open Quantum Materials Database"}, "values": {"bulk_modulus_GPa": 121, "shear_modulus_GPa": 74.6, "young_modulus_GPa": 186, "poisson_ratio": 0.24, "elastically_stable": true, "elastic_constants_GPa": {"C11": 186, "C12": 85.0, "C13": 91.0, "C33": 182, "C44": 104, "C66": 93.6}, "density_g_per_cm3": 2.67, "hydrostatic_bulk_modulus_GPa": 121, "bulk_modulus_bounds_GPa": [121, 121], "shear_modulus_bounds_GPa": [69.7, 79.5], "universal_anisotropy_index": 0.7, "bulk_over_shear_modulus": 1.62, "young_moduli_along_x_y_z_GPa": [130, 130, 121], "linear_compressibilities_along_x_y_z_per_TPa": [2.77, 2.77, 2.72], "longitudinal_sound_speed_km_per_s": 9.08, "transverse_sound_speed_km_per_s": 5.28, "mean_sound_speed_km_per_s": 5.86, "debye_temperature_K": 704, "minimum_lattice_thermal_conductivity_W_per_m_K": 1.8}, "ground_state": {"method": "r²SCAN", "program": "dft", "energy_above_hull_meV_per_atom": 0, "magnetic_order": "none"}, "run_times": {"this_property": ["r²SCAN relaxation in a fixed cell for the elastic constants (8 atoms, 147 k-points, 5 steps): 10 s on 16 vCPUs (AMD EPYC).", "r²SCAN relaxation in a fixed cell for the elastic constants, 3 runs (8 atoms, 147 k-points): from 10 s (4 steps) to 42 s (5 steps) on 4 vCPUs (AMD EPYC), summing to 80 s.", "Together these used 8.0 vCPU-minutes."]}}